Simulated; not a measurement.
{"material": "amorphous Al₂O₃", "defect": "O vacancy", "method": "These results are calculated by density functional theory, in the hybrid HSE06 unless a key names another functional. The film is modelled by 6 periodic cells, with no surface, which were chosen from 8 for a low energy and a wide gap. First the learned potential PET-MAD-S 1.6 quenched them from the melt at about 60 K/ps, with springs to keep hot anions from pairing. r²SCAN then aged each by keeping whichever of over 100 local disturbances lowered it, and r²SCAN+rVV10 relaxed it to zero stress. Plain r²SCAN then relaxed its atoms once more. Each site is a random O atom of a cell. The film only relaxes about the defect, and isn't melted or annealed with it. The search can move the defect by a bond or more, and to another place at each charge. Our plane-wave PAW DFT code relaxed each charge at fixed volume and spin, first in r²SCAN (500 eV) from distorted starts and from the neighbouring charges' structures, and then in HSE06 (450 eV) from the best of those, at the k-point (¼, ¼, ¼), with Γ too for the band edges. Spin–orbit coupling and zero-point motion are left out. Charged cells have Kumagai and Oba's correction, and vertical levels that of Gake et al., both in our own code, with the film's dielectric constants from perturbation theory in r²SCAN, at Γ in one to three of its cells.", "known_error": "In our tests, mostly on vacancies, H and main-group guests in oxides and nitrides, a site's thermodynamic level in HSE06 moved by 0.05 eV in VASP at the same structures (root mean square), by 0.2 in a cell four times as large, and by 0.2 with 60% more starts, which moved a mean of six sites by 0.1. Most hardly moved, and a few by 1 eV or more. Those starts moved HSE06's vertical levels by 0.4 eV, and formation energies in both HSE06 and r²SCAN by 0.2, apart from two sites in Si₃N₄. Where we compared them, HSE06's gaps of such cells lay from about 1.5 eV under measured ones (SiO₂ and AlN) to about 1 over (Nb₂O₅), so whether a level near an edge is in a real film's gap isn't settled.", "check_against_measurements": "In HSE06, eleven vertical levels in amorphous oxides were 0.9 eV from measured absorption, photoemission and detrapping energies (root mean square), which misses our bar of 0.6, though an absorption also has the attraction that these leave out. The error in a change was 1.2 eV, against 2.1 for predicting none. HSE06's thermodynamic levels in two silicate glasses failed against redox potentials in melts: under 80% of pairs were in order, and changes were worse than predicting none. A melt compensates each charge and these cells don't, and the errors follow the defect's charge, by about 1 eV for each unit.", "definitions": "A level is the Fermi level at which two relaxed charges are equal in energy, whatever barrier lies between them. A vertical level keeps the atoms of its first charge, and has no attraction between electron and hole. Each method's edges are its own highest filled and lowest empty levels of the same cell with nothing added. They can be tail states, and they and the film's own traps can lie on the miscoordinated atoms that a fast quench leaves. U is the level at which a charge gains an electron less that at which it loses one. It is given only at sites where every carrier is on or beside the defect, so its mean needn't be the difference of the mean levels. A carrier counts as spread if under about half of it lies in a sphere of 15 atoms' volume. So small a cell can't hold a shallow, hydrogen-like state. A state with no unpaired electron is spin-restricted. Each method has its own state of each charge, which is the lowest that it found, except that one with a spread carrier has to be 0.7 eV lower to count, and one with a carrier trapped elsewhere 0.5 eV. Charges that weren't tried can be lower, as the film itself can trap further carriers. A bond is any contact within 0.45 Å of the covalent radii's sum that no third atom bridges at over 80°. Formation energies have the Fermi level at the method's own valence edge, and exchange atoms with O₂ molecules. They leave out what the glass itself gained, where undoing the defect shows a gain. That as first relaxed is of the vacancy where it was made, with no search. An atom's spin or share is that in its Voronoi cell.", "charges_tried": ["+2", "+1", "0", "−1", "−2"], "site": "9 of 12", "place_angstrom": [8.33, 3.04, 3.17], "bonds_of_the_O_that_was_there_in_r2scan": "Al at 1.77, Al at 1.77, Al at 1.83 Å", "the_host_cells_atoms_by_number_of_bonds_in_r2scan": {"Al": {"4": 24, "5": 19, "6": 1}, "O": {"2": 4, "3": 59, "4": 3}}, "structure_before_relaxing_made_from_the_r2scan_host": {"lattice_angstrom": [[10.36, -0.039, 0.271], [-0.034, 10.699, -0.003], [0.277, 0.0, 10.578]], "positions_angstrom": {"Al1": [6.64, 3.49, 2.89], "Al2": [4.87, 0.6, 7.61], "Al3": [2.27, 4.06, 1.76], "Al4": [3.29, 3.56, 9.6], "Al5": [0.26, 8.84, 6.88], "Al6": [3.86, 2.22, 3.16], "Al7": [3.17, 7.87, 3.93], "Al8": [5.97, -0.2, 2.23], "Al9": [10.06, 8.43, 10.14], "Al10": [8.07, 2.17, 9.55], "Al11": [4.71, -0.04, 4.65], "Al12": [8.14, 10.13, 8.16], "Al13": [0.46, 6.26, 5.13], "Al14": [3.46, 5.35, 4.43], "Al15": [5.37, 5.02, 0.51], "Al16": [1.55, 4.8, 7.58], "Al17": [7.13, 4.72, 5.48], "Al18": [10.1, 0.79, 10.67], "Al19": [1.89, 7.46, 0.78], "Al20": [8.29, 7.27, 4.02], "Al21": [7.85, 9.95, 4.78], "Al22": [5.95, 6.98, 3.01], "Al23": [2.87, 0.37, 9.79], "Al24": [0.23, 5.87, 2.11], "Al25": [1.54, 1.74, 7.71], "Al26": [4.91, 2.13, 0.48], "Al27": [2.73, 7.64, 8.69], "Al28": [7.89, 6.03, 0.9], "Al29": [6.01, 8.45, 6.64], "Al30": [8.56, 1.35, 2.71], "Al31": [9.77, 3.57, 4.16], "Al32": [2.48, 9.98, 6.29], "Al33": [5.62, 10.11, 9.77], "Al34": [0.95, 1.42, 2.79], "Al35": [4.57, 7.96, 0.97], "Al36": [2.71, 10.08, 2.18], "Al37": [9.54, 3.67, 7.27], "Al38": [4.51, 5.61, 7.4], "Al39": [10.14, 9.27, 2.44], "Al40": [4.81, 3.06, 5.75], "Al41": [7.15, 7.49, 9.43], "Al42": [9.93, 0.85, 5.75], "Al43": [10.46, 4.06, 10.46], "Al44": [6.22, 3.58, 8.28], "O45": [9.73, 6.1, 3.99], "O46": [8.01, 3.18, 8.09], "O47": [0.76, 10.31, 5.93], "O48": [9.71, 9.16, 8.56], "O49": [5.12, 10.07, 6.33], "O50": [7.03, 6.0, 4.34], "O51": [5.39, 2.39, 2.24], "O52": [5.5, 8.72, 2.36], "O53": [8.98, 8.91, 3.73], "O54": [2.1, 6.56, 4.51], "O55": [1.24, 0.91, 9.28], "O56": [1.8, 3.81, 10.6], "O57": [6.08, 3.57, 4.6], "O58": [1.96, 5.85, 1.54], "O59": [8.75, 4.0, 5.64], "O60": [3.99, 3.88, 0.65], "O61": [2.33, 10.07, 0.54], "O62": [8.89, 0.64, 4.27], "O63": [9.52, 5.29, 1.0], "O64": [4.83, 7.33, 7.3], "O65": [8.72, 0.54, 9.47], "O66": [9.81, 9.76, 0.74], "O67": [3.24, 9.4, 4.8], "O68": [7.5, 0.5, 1.72], "O69": [6.82, 5.84, 10.0], "O70": [4.52, 6.76, 4.11], "O71": [0.61, 4.18, 2.72], "O72": [6.48, 0.24, 8.48], "O73": [6.27, 4.9, 6.99], "O74": [6.35, -0.06, 4.04], "O75": [3.4, 4.04, 3.31], "O76": [10.36, 2.04, 7.15], "O77": [5.26, 6.37, 12.15], "O78": [8.5, 10.51, 6.46], "O79": [2.94, 0.8, 7.09], "O80": [3.82, 1.87, 9.85], "O81": [7.62, 7.09, 2.31], "O82": [2.41, 2.12, 2.14], "O83": [4.13, 1.72, 4.85], "O84": [1.13, 10.33, 2.92], "O85": [2.72, 6.01, 7.96], "O86": [10.08, 7.45, 6.29], "O87": [6.79, 4.61, 1.56], "O88": [3.88, 4.59, 5.97], "O89": [6.04, 8.53, 10.32], "O90": [5.19, 0.34, 0.63], "O91": [4.09, 0.24, 2.92], "O92": [7.08, 8.35, 5.21], "O93": [0.41, 2.14, 4.32], "O94": [2.04, 8.68, 7.39], "O95": [2.98, 8.29, 2.2], "O96": [10.09, 1.34, 1.84], "O97": [6.45, 2.78, 9.97], "O98": [4.09, 10.17, 8.88], "O99": [7.21, 8.49, 7.98], "O100": [10.36, 4.52, 8.72], "O101": [8.67, 7.4, 10.3], "O102": [3.35, 7.56, -0.3], "O103": [0.7, 4.76, 6.04], "O104": [5.34, 2.32, 7.24], "O105": [2.33, 3.29, 8.04], "O106": [1.25, 7.65, 9.76], "O107": [4.68, 4.48, 8.83], "O108": [9.48, 2.62, 10.47], "O109": [10.73, 7.66, 2.03]}}, "gap_in_hse06_ev": 5.53, "gap_in_r2scan_ev": 4.41, "levels": [{"charges": "+2/+1", "above_valence_edge_in_hse06_ev": 3.73, "below_conduction_edge_in_hse06_ev": 1.79, "above_valence_edge_in_r2scan_ev": 2.74}, {"charges": "+1/0", "above_valence_edge_in_hse06_ev": 2.69, "below_conduction_edge_in_hse06_ev": 2.84, "above_valence_edge_in_r2scan_ev": 1.81}, {"charges": "0/−1", "above_valence_edge_in_hse06_ev": 5.87, "below_conduction_edge_in_hse06_ev": -0.34, "above_valence_edge_in_r2scan_ev": 4.92, "notes_on_hse06": ["Here it lies above the conduction edge, so charge −1 is at best metastable."]}, {"charges": "−1/−2", "above_valence_edge_in_hse06_ev": 5.47, "below_conduction_edge_in_hse06_ev": 0.06, "above_valence_edge_in_r2scan_ev": 4.7, "notes_on_hse06": ["Here neither charge is the lowest anywhere in the gap."]}, {"charges": "+2/0", "above_valence_edge_in_hse06_ev": 3.21, "below_conduction_edge_in_hse06_ev": 2.31, "above_valence_edge_in_r2scan_ev": 2.27}, {"charges": "0/−2", "above_valence_edge_in_hse06_ev": 5.67, "below_conduction_edge_in_hse06_ev": -0.14, "above_valence_edge_in_r2scan_ev": 4.81, "notes_on_hse06": ["Here it lies above the conduction edge, so charge −2 is at best metastable."]}], "vertical_levels": [{"from_charge": "+1", "to_charge": "+2", "above_valence_edge_in_hse06_ev": 1.09, "below_conduction_edge_in_hse06_ev": 4.43}, {"from_charge": "+1", "to_charge": "0", "above_valence_edge_in_hse06_ev": 5.06, "below_conduction_edge_in_hse06_ev": 0.47}, {"from_charge": "0", "to_charge": "+1", "above_valence_edge_in_hse06_ev": 0.7, "below_conduction_edge_in_hse06_ev": 4.83}, {"from_charge": "−1", "to_charge": "0", "above_valence_edge_in_hse06_ev": 4.72, "below_conduction_edge_in_hse06_ev": 0.81}, {"from_charge": "−2", "to_charge": "−1", "above_valence_edge_in_hse06_ev": 4.21, "below_conduction_edge_in_hse06_ev": 1.32}], "u_by_charge_in_hse06_ev": {"+1": -1.05, "0": 3.18, "−1": -0.4}, "neutral_formation_energy_as_first_relaxed_in_hse06_ev": 5.7, "neutral_formation_energy_as_first_relaxed_in_r2scan_ev": 5.97, "states_in_hse06": [{"charge": "+2", "unpaired_electrons": 0, "lowest_of_the_charges_tried_at_fermi_levels": "below 3.21 eV", "formation_energy_in_hse06_ev": -0.96, "formation_energy_in_r2scan_ev": 1.19, "correction_included_in_hse06_ev": 0.68, "O_atoms_that_moved_over_1.2_angstrom_and_may_have_moved_the_defect": 1, "unpaired_electrons_tried_in_either_method": [0], "starts": {"HSE06": 1, "r²SCAN": 10}, "largest_force_ev_per_angstrom": 0.022, "relaxed_positions_of_atoms_that_moved_over_0.15_angstrom": {"Al1": [6.52, 3.02, 2.81], "Al6": [3.55, 2.3, 3.31], "Al7": [3.34, 7.83, 3.86], "Al8": [5.4, 0.15, 2.27], "Al10": [7.97, 2.19, 10.02], "Al11": [4.62, 0.07, 4.73], "Al13": [0.53, 6.4, 5.12], "Al16": [1.55, 4.78, 7.39], "Al17": [7.35, 4.49, 5.47], "Al18": [10.21, 0.88, 10.61], "Al19": [1.68, 7.32, 0.83], "Al20": [8.06, 7.26, 4.07], "Al21": [7.7, 10.24, 4.8], "Al22": [5.97, 6.1, 2.93], "Al24": [-0.03, 5.86, 2.25], "Al26": [4.72, 2.25, 0.51], "Al27": [2.53, 7.52, 8.73], "Al28": [7.97, 6.34, 0.84], "Al29": [6.18, 8.46, 6.59], "Al30": [8.59, 0.89, 2.77], "Al31": [10.48, 3.56, 4.86], "Al35": [4.4, 7.94, 0.9], "Al36": [2.79, 9.87, 2.21], "Al37": [9.37, 3.38, 7.58], "Al39": [10.15, 9.34, 2.29], "Al40": [5.05, 3.11, 5.81], "Al43": [10.46, 4.2, 10.39], "O45": [9.71, 6.62, 4.1], "O46": [7.9, 2.97, 8.37], "O47": [0.68, 10.11, 5.85], "O48": [9.73, 9.33, 8.57], "O49": [5.34, 10.1, 6.26], "O50": [7.08, 5.86, 4.48], "O51": [5.01, 2.26, 2.29], "O52": [4.76, 9.19, 2.13], "O53": [8.65, 9.78, 3.13], "O54": [2.18, 6.71, 4.61], "O56": [1.79, 3.98, 10.48], "O57": [6.4, 3.28, 4.57], "O58": [1.67, 5.76, 1.67], "O59": [8.96, 3.87, 5.89], "O61": [2.54, 10.16, 0.58], "O62": [8.69, 1.13, 4.5], "O64": [5.14, 7.2, 7.13], "O65": [8.61, 0.56, 9.75], "O66": [10.02, 9.86, 0.61], "O68": [7.44, 1.83, 1.94], "O69": [6.99, 5.86, 10.13], "O70": [4.57, 6.56, 3.97], "O71": [0.11, 4.26, 3.03], "O73": [6.3, 4.55, 6.88], "O74": [6.21, 0.07, 3.87], "O75": [3.19, 4.09, 3.34], "O79": [2.94, 0.69, 6.96], "O81": [7.45, 7.06, 2.39], "O82": [2.23, 2.29, 2.07], "O83": [4.19, 1.86, 4.93], "O86": [10.24, 7.16, 6.73], "O87": [6.44, 4.58, 2.02], "O89": [5.89, 8.5, 10.27], "O90": [5.39, 0.56, 0.56], "O91": [3.72, 0.42, 3.11], "O92": [7.28, 8.49, 5.13], "O93": [0.72, 1.92, 4.42], "O95": [2.68, 8.08, 2.24], "O97": [6.37, 3.07, 10.24], "O100": [10.37, 4.51, 8.56], "O101": [8.57, 7.7, 10.35], "O102": [3.14, 7.48, -0.29], "O103": [1.05, 4.72, 5.68], "O106": [1.06, 7.48, 9.74], "O108": [9.62, 2.68, 10.42], "O109": [10.44, 7.66, 1.91]}}, {"charge": "+1", "unpaired_electrons": 1, "carriers": "on or beside the defect", "formation_energy_in_hse06_ev": 2.77, "formation_energy_in_r2scan_ev": 3.93, "correction_included_in_hse06_ev": 0.18, "atoms_with_most_spin": [{"atom": "Al30", "spin": 0.42, "from_where_the_vacancy_was_made_angstrom": 1.4, "bonds": "O at 1.72, O at 1.73, O at 1.73 Å"}, {"atom": "Al1", "spin": 0.18, "from_where_the_vacancy_was_made_angstrom": 1.8, "bonds": "O at 1.75, O at 1.76, O at 1.81, O at 1.85 Å"}], "unpaired_electrons_tried_in_either_method": [1], "starts": {"HSE06": 1, "r²SCAN": 23}, "largest_force_ev_per_angstrom": 0.022, "relaxed_positions_of_atoms_that_moved_over_0.15_angstrom": {"Al1": [6.54, 3.05, 2.8], "Al5": [0.32, 8.76, 6.99], "Al6": [3.6, 2.27, 3.3], "Al7": [3.37, 7.81, 3.86], "Al8": [5.69, 0.24, 2.25], "Al10": [7.9, 2.1, 9.8], "Al13": [0.55, 6.4, 5.09], "Al16": [1.52, 4.77, 7.4], "Al17": [7.33, 4.53, 5.44], "Al20": [8.17, 7.38, 4.01], "Al22": [6.05, 6.12, 2.94], "Al24": [0.08, 5.86, 2.17], "Al26": [4.69, 2.28, 0.49], "Al28": [7.95, 6.25, 0.83], "Al30": [8.72, 1.73, 2.89], "Al31": [10.52, 3.6, 4.76], "Al34": [1.02, 1.26, 2.74], "Al36": [2.94, 9.89, 2.18], "Al37": [9.36, 3.36, 7.48], "Al40": [4.99, 3.1, 5.8], "O45": [9.76, 6.39, 4.05], "O46": [7.87, 2.95, 8.23], "O47": [0.75, 10.12, 5.88], "O50": [7.17, 5.89, 4.42], "O51": [5.02, 2.38, 2.26], "O52": [4.88, 9.27, 2.05], "O53": [8.89, 9.03, 3.62], "O54": [2.21, 6.69, 4.58], "O57": [6.31, 3.35, 4.57], "O58": [1.78, 5.79, 1.57], "O59": [8.96, 3.84, 5.78], "O60": [3.86, 4.0, 0.62], "O62": [8.88, 0.8, 4.33], "O64": [5.01, 7.24, 7.23], "O65": [8.61, 0.5, 9.69], "O68": [7.23, 1.5, 2.06], "O69": [6.95, 5.84, 10.1], "O70": [4.61, 6.55, 3.98], "O71": [0.45, 4.19, 2.86], "O73": [6.32, 4.65, 6.89], "O75": [3.18, 4.05, 3.37], "O82": [2.29, 2.22, 2.07], "O84": [1.2, 10.22, 2.85], "O86": [10.26, 7.2, 6.66], "O87": [6.49, 4.59, 1.95], "O90": [5.35, 0.6, 0.53], "O91": [3.85, 0.44, 3.07], "O93": [0.7, 1.94, 4.38], "O95": [2.81, 8.09, 2.21], "O97": [6.36, 3.02, 10.15], "O100": [10.32, 4.46, 8.54], "O101": [8.64, 7.57, 10.3], "O103": [1.02, 4.71, 5.67], "O109": [10.55, 7.63, 1.9]}}, {"charge": "0", "unpaired_electrons": 0, "carriers": "on or beside the defect", "lowest_of_the_charges_tried_at_fermi_levels": "above 3.21 eV", "formation_energy_in_hse06_ev": 5.46, "formation_energy_in_r2scan_ev": 5.74, "shortest_new_or_shortened_unbridged_contacts_between_the_films_cations": ["Al1–Al30 at 2.51 Å"], "other_minima": [{"uncorrected_energy_over_this_in_hse06_ev": 0.24, "unpaired_electrons": 0}], "unpaired_electrons_tried_in_either_method": [0, 2], "starts": {"HSE06": 2, "r²SCAN": 40}, "largest_force_ev_per_angstrom": 0.044, "relaxed_positions_of_atoms_that_moved_over_0.15_angstrom": {"Al1": [6.58, 3.06, 2.89], "Al6": [3.56, 2.17, 3.21], "Al7": [3.62, 7.91, 3.72], "Al8": [6.19, -0.54, 2.19], "Al10": [7.86, 1.97, 9.56], "Al13": [0.68, 6.47, 4.99], "Al16": [1.57, 4.76, 7.35], "Al17": [7.31, 4.57, 5.53], "Al19": [1.69, 7.4, 0.78], "Al22": [6.07, 6.15, 2.94], "Al24": [0.02, 5.85, 2.12], "Al27": [2.63, 7.52, 8.7], "Al28": [7.94, 6.24, 0.83], "Al30": [8.32, 1.26, 2.65], "Al31": [10.51, 3.68, 4.73], "Al34": [0.74, 1.44, 2.69], "Al35": [4.36, 7.97, 0.99], "Al36": [2.49, 10.02, 2.2], "Al37": [9.38, 3.37, 7.46], "Al39": [9.75, 9.34, 2.3], "Al41": [7.02, 7.55, 9.49], "Al43": [10.39, 4.08, 10.31], "O45": [9.8, 6.3, 4.03], "O46": [7.84, 2.96, 8.09], "O49": [5.26, 10.17, 6.32], "O50": [7.2, 5.87, 4.44], "O51": [5.06, 2.38, 2.3], "O52": [5.06, 8.8, 2.47], "O54": [2.31, 6.77, 4.46], "O57": [6.29, 3.41, 4.66], "O58": [1.73, 5.82, 1.56], "O59": [8.97, 3.89, 5.77], "O61": [2.65, 10.09, 0.53], "O63": [9.38, 5.23, 0.91], "O65": [8.69, 0.43, 9.61], "O66": [10.06, 9.84, 0.57], "O67": [3.45, 9.28, 4.86], "O68": [7.94, -0.37, 1.97], "O69": [6.89, 5.85, 10.15], "O70": [4.68, 6.5, 4.01], "O71": [0.4, 4.15, 2.79], "O72": [6.56, 0.45, 8.59], "O75": [3.14, 4.01, 3.36], "O82": [2.18, 2.2, 2.04], "O84": [0.85, 10.35, 2.72], "O86": [10.33, 7.25, 6.54], "O87": [6.48, 4.61, 1.99], "O89": [5.93, 8.57, 10.43], "O90": [5.53, 0.42, 0.74], "O91": [3.64, 0.32, 3.08], "O93": [0.64, 2.02, 4.39], "O95": [2.74, 8.21, 2.17], "O96": [9.86, 1.49, 1.75], "O97": [6.4, 2.9, 10.11], "O98": [4.22, 10.25, 8.87], "O99": [7.12, 8.63, 8.09], "O100": [10.35, 4.49, 8.48], "O101": [8.58, 7.6, 10.3], "O102": [3.2, 7.49, -0.3], "O103": [1.09, 4.76, 5.61], "O106": [1.13, 7.51, 9.68], "O108": [9.45, 2.62, 10.18], "O109": [10.39, 7.66, 1.83]}}, {"charge": "−1", "unpaired_electrons": 1, "carriers": "on or beside the defect", "formation_energy_in_hse06_ev": 11.33, "formation_energy_in_r2scan_ev": 10.66, "correction_included_in_hse06_ev": 0.24, "shortest_new_or_shortened_unbridged_contacts_between_the_films_cations": ["Al1–Al30 at 2.46 Å"], "atoms_with_most_spin": [{"atom": "Al31", "spin": 0.18, "from_where_the_vacancy_was_made_angstrom": 2.6, "bonds": "O at 1.77, O at 1.81, O at 1.88, O at 1.93 Å"}, {"atom": "Al1", "spin": 0.13, "from_where_the_vacancy_was_made_angstrom": 1.7, "bonds": "O at 1.80, O at 1.82, O at 1.85, Al at 2.46 Å"}, {"atom": "Al30", "spin": 0.12, "from_where_the_vacancy_was_made_angstrom": 1.8, "bonds": "O at 1.80, O at 1.80, O at 1.85, Al at 2.46 Å"}], "other_minima": [{"uncorrected_energy_over_this_in_hse06_ev": -0.36, "unpaired_electrons": 1, "carriers": "some trapped elsewhere in the film"}], "unpaired_electrons_tried_in_either_method": [1], "starts": {"HSE06": 2, "r²SCAN": 35}, "largest_force_ev_per_angstrom": 0.034, "relaxed_positions_of_atoms_that_moved_over_0.15_angstrom": {"Al1": [6.68, 3.08, 2.89], "Al6": [3.59, 2.19, 3.21], "Al7": [3.57, 7.89, 3.74], "Al8": [6.21, -0.53, 2.2], "Al10": [7.92, 2.09, 9.72], "Al13": [0.64, 6.44, 5.01], "Al16": [1.58, 4.73, 7.31], "Al17": [7.28, 4.55, 5.51], "Al19": [1.7, 7.45, 0.77], "Al22": [6.05, 6.15, 2.94], "Al24": [0.06, 5.87, 2.11], "Al27": [2.62, 7.52, 8.69], "Al28": [7.93, 6.22, 0.85], "Al30": [8.34, 1.28, 2.64], "Al31": [10.29, 3.7, 4.63], "Al34": [0.75, 1.46, 2.71], "Al35": [4.38, 7.95, 0.99], "Al36": [2.49, 10.03, 2.21], "Al37": [9.37, 3.39, 7.51], "Al39": [9.73, 9.35, 2.32], "Al43": [10.44, 4.13, 10.32], "O45": [9.77, 6.25, 4.03], "O46": [7.84, 2.97, 8.19], "O50": [7.15, 5.89, 4.46], "O51": [5.11, 2.41, 2.32], "O52": [5.09, 8.79, 2.44], "O53": [9.01, 8.86, 3.89], "O54": [2.27, 6.76, 4.46], "O57": [6.23, 3.41, 4.66], "O58": [1.76, 5.86, 1.52], "O59": [8.92, 3.95, 5.89], "O61": [2.58, 10.09, 0.54], "O65": [8.66, 0.5, 9.63], "O66": [10.05, 9.84, 0.58], "O67": [3.4, 9.29, 4.84], "O68": [7.97, -0.42, 2.01], "O69": [6.89, 5.84, 10.14], "O70": [4.64, 6.5, 4.01], "O75": [3.19, 4.02, 3.35], "O82": [2.2, 2.19, 2.06], "O84": [0.86, 10.36, 2.75], "O86": [10.28, 7.28, 6.51], "O87": [6.52, 4.64, 1.96], "O90": [5.51, 0.4, 0.74], "O91": [3.68, 0.33, 3.05], "O93": [0.59, 2.06, 4.39], "O95": [2.75, 8.23, 2.17], "O96": [9.89, 1.48, 1.75], "O97": [6.37, 2.94, 10.15], "O100": [10.38, 4.51, 8.5], "O101": [8.58, 7.58, 10.33], "O102": [3.2, 7.52, -0.32], "O103": [1.03, 4.74, 5.59], "O106": [1.13, 7.53, 9.68], "O108": [9.52, 2.66, 10.22], "O109": [10.41, 7.68, 1.85]}}, {"charge": "−2", "unpaired_electrons": 0, "carriers": "on or beside the defect", "formation_energy_in_hse06_ev": 16.8, "formation_energy_in_r2scan_ev": 15.36, "correction_included_in_hse06_ev": 0.85, "shortest_new_or_shortened_unbridged_contacts_between_the_films_cations": ["Al1–Al30 at 2.45 Å"], "other_minima": [{"uncorrected_energy_over_this_in_hse06_ev": -0.22, "unpaired_electrons": 0, "carriers": "some trapped elsewhere in the film"}], "unpaired_electrons_tried_in_either_method": [0], "starts": {"HSE06": 2, "r²SCAN": 28}, "largest_force_ev_per_angstrom": 0.029, "relaxed_positions_of_atoms_that_moved_over_0.15_angstrom": {"Al1": [6.8, 3.1, 2.91], "Al6": [3.61, 2.22, 3.21], "Al7": [3.44, 7.81, 3.76], "Al8": [6.23, -0.53, 2.18], "Al10": [7.99, 2.12, 9.72], "Al14": [3.08, 5.27, 4.6], "Al16": [1.68, 4.74, 7.37], "Al17": [7.29, 4.56, 5.49], "Al19": [1.7, 7.45, 0.77], "Al22": [5.96, 6.15, 2.99], "Al24": [0.05, 5.88, 2.09], "Al26": [4.89, 2.14, 0.63], "Al28": [7.88, 6.2, 0.88], "Al30": [8.31, 1.21, 2.56], "Al31": [9.58, 3.49, 4.07], "Al34": [0.77, 1.43, 2.68], "Al35": [4.39, 7.96, 0.99], "Al36": [2.52, 10.02, 2.22], "Al37": [9.45, 3.42, 7.43], "Al39": [9.72, 9.33, 2.31], "Al43": [10.47, 4.15, 10.31], "O46": [7.92, 2.98, 8.17], "O50": [7.05, 5.93, 4.49], "O51": [5.14, 2.44, 2.34], "O52": [5.11, 8.81, 2.39], "O53": [9.0, 8.83, 3.89], "O54": [2.11, 6.81, 4.4], "O57": [6.25, 3.37, 4.67], "O58": [1.76, 5.86, 1.52], "O59": [8.98, 4.06, 5.86], "O61": [2.58, 10.1, 0.54], "O63": [9.4, 5.29, 0.87], "O64": [4.97, 7.26, 7.32], "O66": [10.07, 9.82, 0.55], "O67": [3.37, 9.28, 4.81], "O68": [7.99, -0.51, 1.96], "O70": [4.49, 6.43, 4.03], "O71": [0.44, 4.18, 2.64], "O73": [6.36, 4.77, 7.01], "O75": [3.13, 4.01, 3.39], "O81": [7.46, 7.05, 2.37], "O82": [2.22, 2.19, 2.04], "O84": [0.87, 10.34, 2.75], "O86": [10.17, 7.26, 6.48], "O87": [6.54, 4.66, 1.95], "O90": [5.53, 0.4, 0.72], "O91": [3.68, 0.34, 3.04], "O95": [2.75, 8.23, 2.16], "O96": [9.9, 1.42, 1.73], "O97": [6.43, 2.91, 10.13], "O100": [10.44, 4.5, 8.48], "O101": [8.58, 7.58, 10.34], "O102": [3.2, 7.56, -0.31], "O103": [1.36, 4.88, 5.67], "O106": [1.13, 7.51, 9.67], "O108": [9.58, 2.66, 10.23], "O109": [10.41, 7.68, 1.84]}}]}